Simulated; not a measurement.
{"formula": "TiVB3", "space_group": "Cmcm", "property": "Bader charges", "method": {"name": "r²SCAN, with Bader's analysis of the density", "program": "our DFT code", "known_error": "In our tests on over 100 crystals, our DFT code's and VASP's mean charges of an element differed by 0.01 e in the median, and by about 0.3 e at most, in perchlorates, where our DFT code's match a calculation with all the electrons."}, "notes": ["Sites are numbered by element in the order of the structure's list, and are given only where an element's atoms differ by 0.05 e or more.", "A Bader charge is not an oxidation state: in a salt it's usually smaller, and in an alloy it also counts how the atoms share the space.", "Our own script averages the atoms' charges, and gives any maximum of the density on a bond between two like atoms of a non-metal or metalloid to those atoms.", "Electrons between the atoms, as in an electride, count as an atom's unless the density has a maximum there."], "structure": {"cell": {"a": 3.13, "b": 18.498, "c": 3.001}, "sites": [["Ti", "4c", 0, 0.0714, 0.25], ["V", "4c", 0, 0.7941, 0.25], ["B", "4c", 0, 0.3812, 0.25], ["B", "4c", 0, 0.4761, 0.25], ["B", "4c", 0, 0.6696, 0.25]], "relaxed_in": "r²SCAN", "starting_structure": "a calculated one from the Alexandria database"}, "values": {"mean_charges_e": {"Ti": 1.54, "V": 1.09, "B": -0.88}, "charges_of_unlike_sites_e": {"B1": -0.83, "B2": -0.77, "B3": -1.02}, "mean_basin_volumes_Å3": {"Ti": 8.0, "V": 9.2, "B": 8.7}}, "ground_state": {"method": "r²SCAN", "program": "our DFT code", "energy_above_hull_meV_per_atom": 21, "magnetic_order": "none"}, "run_times": {"this_property": ["Our DFT code, r²SCAN single point with Bader charges (10 atoms, 1,040 k-points): 33 s on 4 vCPUs (AMD EPYC)."]}}